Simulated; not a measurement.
{"formula": "CdIn2Te4", "space_group": "I-4", "property": "refractive index and optical absorption", "method": {"name": "r²SCAN with spin–orbit coupling, by independent particles, with the shift that would give HSE06's gap without the coupling, and without excitons, local fields or phonons", "program": "dft", "known_error": "In our tests it missed 15 measured gaps of compounds of Tl, Pb or Bi by 0.4 eV on average, mostly too low, and eight refractive indices were 4% too high."}, "notes": ["Each transition is smeared by 0.1 eV, which limits how well an onset is placed.", "The onsets share the error of HSE06's gap. In our tests on 150 semiconductors to which it gave 1 to 4 eV, HSE06 missed the measured gap by 0.3 eV on average, and was up to about 1 eV too narrow in ionic ones.", "The remaining notes are on the crystal's structure and ground state.", "The gap in r²SCAN+rVV10 is typically 20 to 30% too narrow, by our tests.", "With spin–orbit coupling a gap in r²SCAN+rVV10 is usually too narrow, so it needn't be nearer the real one than the gap without."], "caution": "Some of these results are doubtful; see the notes after them.", "values": {"refractive_index_at_long_wavelengths": 2.91, "electronic_permittivity": 8.48, "refractive_index_at_589_nm": 3.41, "refractive_index_at_589_nm_by_polarisation": {"across c": 3.41, "along c": 3.42}, "birefringence_at_long_wavelengths": 0.019, "birefringence_at_589_nm": 0.012, "abbe_number": null, "onset_of_direct_absorption_at_1_per_μm_eV": 1.53, "onset_above_band_gap_eV": 0.13, "onset_of_direct_absorption_at_10_per_μm_eV": 2.35, "direct_absorption_at_589_nm_per_μm": 5.7, "efficiency_of_an_ideal_solar_cell_0.5_μm_thick_by_direct_absorption_percent": 28.9}, "structure": {"cell": {"a": 6.292, "c": 12.475}, "sites": [["Cd", "2a", 0, 0, 0], ["In", "2b", 0, 0, 0.5], ["In", "2c", 0, 0.5, 0.25], ["Te", "8g", 0.2236, 0.2721, 0.6376]], "relaxed_in": "r²SCAN+rVV10", "starting_structure": "a measured one from the Crystallography Open Database"}, "measured": ["The measured band gap is 1.27 eV, at an unstated temperature, by optical absorption, on a Bridgman-grown crystal, taken here to be of the form with space group I-4 (Grushka et al., Semiconductors, 2018).", "A measured gap includes the effects of vibrations and of spin–orbit coupling, which usually narrow it, and an optical one is lower again by the exciton's binding. Where the gap is indirect, a value that isn't said to be direct or indirect may be the lowest direct gap."], "ground_state": {"method": "r²SCAN+rVV10", "program": "dft", "energy_above_hull_meV_per_atom": 0, "magnetic_order": "none"}, "notes_on_the_results": {"notes": ["Every transition is moved up by 0.30 eV, which without the coupling would make the least direct gap 1.67 eV, as in HSE06. The coupling narrows r²SCAN's least direct gap by 0.27 eV, to 1.10 eV, which the shift makes 1.40 eV. It narrows r²SCAN's band gap by 0.27 eV, and the same change turns the 1.67 eV in HSE06 into 1.40 eV.", "The absorption at 589 nm is rough: near that height above the edge, a sum on this k-mesh without the coupling is up to 20% off the converged absorption. The absorption that is given below without the coupling is the converged one.", "Some polarisation reaches 1 per μm at 1.51 eV, and at 1.60 eV all of them do, a spread of 0.09 eV. By axis, it is first reached at 1.51 eV across c and 1.60 eV along c.", "Up to 8 eV, the mean ε₂, smoothed, has a peak of 12 at 4.7 eV.", "Light of 589 nm lies above the direct gap, so the index there is the real part of a complex one, which we haven't tested and which can change fast with the wavelength. The mean index rises by 0.4400 from 656 to 486 nm, for an Abbe number of 5.5, which doesn't count, since the crystal absorbs at or near those wavelengths.", "Sunlight (AM1.5G) offers 32.9 mA/cm² above the band gap of 1.40 eV, of which a film 500 nm thick on a mirror, with no reflection at its front, absorbs 28.5. With only the radiative loss of a perfect absorber with that gap, a film's efficiency would be 28.9%.", "Without the coupling, by the same functional and shift, absorption would reach 1 per μm at 1.75 eV, which is 0.08 eV above its band gap of 1.67 eV; the spread between polarisations would be 0.12 eV; at 589 nm the absorption would be 4.4 per μm and the index 3.41; a film's efficiency would be 26.8%."]}, "run_times": {"this_property": ["r²SCAN single point, 2 runs (7 atoms): 8 s (36 k-points) and 15 s (144 k-points) on 4 vCPUs (Intel Xeon).", "r²SCAN single point with band energies, 2 runs (7 atoms, 36 k-points): 8 s (bands at 3 k-points) and 20 s (bands at 49 k-points) on 4 vCPUs (Intel Xeon).", "HSE06 single point with band energies (7 atoms, 75 k-points, bands at 5 k-points): 33 s on 16 vCPUs (AMD EPYC).", "r²SCAN+SOC single point with band energies (7 atoms, 36 k-points, with a search for the band edges over many further k-points): 13 s on 16 vCPUs (AMD EPYC).", "r²SCAN+SOC single point with independent-particle optics (7 atoms, 5×5×5 k-mesh, 15×15×15 k-mesh for the optics, 86 empty bands): 40 min on 16 vCPUs (AMD EPYC).", "r²SCAN single point with independent-particle optics (7 atoms, 5×5×5 k-mesh, 15×15×15 k-mesh for the optics, 43 empty bands): 5.5 min on 16 vCPUs (AMD EPYC).", "r²SCAN single point with independent-particle optics (7 atoms, 75 k-points, 43 empty bands): 2.5 min on 4 vCPUs (AMD EPYC).", "Together these used 13 vCPU-hours."]}}